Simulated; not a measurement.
{"molecule": "RuF4", "what": "The cross section and rate for the ionisation of ruthenium tetrafluoride by electrons, with its polarisability, in the gas", "formula": "F4Ru", "about": "Each species is calculated as one molecule in vacuum, in its lowest form found. Molecules are chosen to fill series, and some have never been made.", "series": ["The ions of MF4, in the gas", "The ions of RuF3X, in the gas", "The ions of RuX4, in the gas", "The ions of RuH₄₋ₙFₙ, in the gas", "The ions of RuMe₄₋ₙFₙ, in the gas", "The ions of RuFₙ, in the gas", "The ions of RuF₄₋ₙClₙ, in the gas", "The ions of RuF₄₋ₙ(OH)ₙ, in the gas"], "method": {"structure": "The lowest form found of the neutral, a quintet, from starts that the learned potential OrbMol-v2 proposed. It was relaxed in ωB97X-D3(BJ), in PySCF.", "cross_section": "The binary-encounter-Bethe (BEB) model of Kim and Rudd (Phys. Rev. A 50, 3954), a formula with no fitted constant, on the binding and kinetic energies of Hartree–Fock orbitals from PySCF 2.15.1. Those are in def2-TZVP. The level with the largest share (92%) of the orbital that ωB97X-D3(BJ)'s ion lacks is moved to ωB97M-V's vertical ionisation energy, as is any that lies above that, and the others keep Hartree–Fock's energies, which are often too deep. The rates depend strongly on those levels, so they're rougher than the peak. It's the total over all the ions that a collision gives, but leaves out excitation followed by autoionisation. Orbitals of like energies are listed together. Atoms beyond Ne have that basis uncontracted, and SBKJC core potentials, after Huo and Kim (Chem. Phys. Lett. 319, 576). Ionisation from those cores is left out.", "on_G₀W₀'s_levels": "The same sum, on ωB97X-D3(BJ)'s orbitals in that basis, with their binding energies from PySCF's G₀W₀ (density-fitted, by analytic continuation), and with no level moved. Each estimates a band of the photoelectron spectrum, without spin–orbit coupling, though beyond about 20 eV a real band often breaks up into satellites. Levels that DFT puts deeper than 40 eV only keep DFT's energies, and are marked so. A level's make-up is Löwdin's, in the free atoms' orbitals. Each spin has levels of its own, which only roughly stand for the ion's multiplets.", "dipole_and_polarisability": "ωB97M-V without its VV10 term, in PySCF, with all electrons in x2c-TZVPPall and diffuse functions. The polarisability is the electronic part alone, from the dipole in small static fields."}, "checks_against_measurements": ["On 1 measured peak cross section of a transition metal's compound, BEB on Hartree–Fock's levels is off by 0.30 Å² (2.0%), but that is too few to judge. BEB on G₀W₀'s levels is off by 9.7%.", "The rates, and the cross sections away from the peak, aren't checked.", "On 23 measured first photoelectron bands of transition metals' compounds (mostly closed shells), G₀W₀ is off by a mean of 0.25 eV (2.6%) and at most 0.7 eV, which passes the limit of 5% that was set beforehand. Their deeper levels aren't checked.", "On 16 measured polarisabilities (of hydrides, halides, three metallocenes and OsO4), ωB97M-V is off by a mean of 0.31 Å³ (3.6%), which passes the limit of 6% that was set beforehand, as do its trends. It had no case like this one, so this counts as unchecked."], "doubts": ["Some of these results are doubtful; see the notes after them."], "vertical_ionisation_energy_eV": {"ωB97M-V": 12.79, "PBE0-D3(BJ)": 12.56, "r²SCAN-D4": 11.94, "B2GP-PLYP-D3(BJ)": 12.2, "CCSD(T)": 12.56}, "Hartree–Fock_orbitals_[binding_eV,kinetic_eV,electrons]": [[16.8, 92.8, 4, "moved to the ionisation energy"], [17.1, 83.4, 4], [17.6, 77.2, 1], [17.7, 88.8, 3], [18.2, 79.1, 4], [18.9, 83.1, 4], [19.6, 71.1, 1], [19.8, 79.4, 1], [20.9, 78.8, 1], [21.9, 78.2, 1], [22.8, 75.5, 3], [23.7, 72.1, 1], [42.8, 106.7, 6], [43.6, 104.7, 2], [63.8, 61.2, 3], [72.5, 61.2, 3], [92.3, 38.0, 1], [99.5, 37.9, 1], [715.9, 1013.4, 8]], "BEB_cross_section_Å²": {"15 eV": 0.162, "20 eV": 0.821, "30 eV": 3.08, "50 eV": 5.71, "70 eV": 6.89, "100 eV": 7.55, "200 eV": 7.14, "500 eV": 4.84, "1000 eV": 3.11}, "its_peak": {"eV": 122, "Å²": 7.64}, "BEB_rate_coefficient_for_Maxwellian_electrons_m³_per_s": {"kT = 2 eV": {"value": 2.3e-17, "with_the_methods'_highest_and_lowest_ionisation_energies": [2.3e-17, 3.7e-17]}, "kT = 3 eV": {"value": 3.3e-16, "with_the_methods'_highest_and_lowest_ionisation_energies": [3.3e-16, 4.3e-16]}, "kT = 5 eV": {"value": 3.6e-15, "with_the_methods'_highest_and_lowest_ionisation_energies": [3.6e-15, 4.1e-15]}, "kT = 10 eV": {"value": 2.9e-14, "with_the_methods'_highest_and_lowest_ionisation_energies": [2.9e-14, 3.1e-14]}}, "on_G₀W₀'s_levels": {"G₀W₀_levels_[binding_eV,kinetic_eV,electrons,make-up]": [[13.0, 96.6, 1, "56% F 2p, 42% Ru 4d"], [13.3, 95.0, 2, "58% F 2p, 41% Ru 4d"], [13.9, 77.7, 1, "47% Ru 4d, 44% F 2p"], [14.3, 91.8, 1, "100% F 2p"], [14.7, 86.6, 3, "99% F 2p"], [15.1, 78.2, 1, "98% F 2p"], [15.1, 93.2, 1, "100% F 2p"], [15.5, 87.4, 4, "98% F 2p"], [16.1, 77.0, 3, "81% F 2p"], [16.1, 84.9, 3, "97% F 2p"], [17.2, 68.8, 1, "72% F 2p, 28% Ru 4d"], [17.2, 80.9, 1, "81% F 2p"], [18.0, 72.4, 2, "57% Ru 4d, 42% F 2p"], [18.3, 79.8, 2, "60% F 2p, 34% Ru 4d"], [18.8, 68.2, 1, "56% Ru 4d, 43% F 2p"], [19.0, 80.7, 1, "61% F 2p, 31% Ru 4d"], [36.3, 108.0, 5, "94% F 2s"], [37.0, 107.5, 3, "91% F 2s"], [57.4, 60.8, 3, "98% Ru 4p", "DFT's"], [60.7, 61.0, 3, "99% Ru 4p", "DFT's"], [81.1, 37.8, 1, "98% Ru 4s", "DFT's"], [84.1, 37.9, 1, "99% Ru 4s", "DFT's"], [674.4, 1012.9, 8, "100% F 1s", "DFT's"]], "BEB_cross_section_Å²": {"15 eV": 0.129, "20 eV": 1.54, "30 eV": 4.4, "50 eV": 7.39, "70 eV": 8.67, "100 eV": 9.29, "200 eV": 8.56, "500 eV": 5.69, "1000 eV": 3.63}, "its_peak": {"eV": 113, "Å²": 9.33}, "BEB_rate_coefficient_for_Maxwellian_electrons_m³_per_s": {"kT = 2 eV": 3.3e-17, "kT = 3 eV": 5.2e-16, "kT = 5 eV": 5.5e-15, "kT = 10 eV": 4.1e-14}, "agreement": "Its first level, at 12.98 eV, is 2% above ωB97M-V's vertical ionisation energy. Its peak is 22% above that on Hartree–Fock's levels, and its rate at kT = 3 eV is 56% above theirs."}, "in_ωB97M-V": {"dipole_moment_D": 0.01, "mean_polarisability_Å³": 6.09}, "atoms_in_ωB97X-D3(BJ)_Å": "Ru 0.000 0.000 0.000; F -1.170 1.054 -0.944; F -0.359 0.911 1.553; F 1.547 -0.688 0.709; F -0.014 -1.275 -1.320", "notes_on_the_results": {"doubts": ["CCSD(T) is unsure, since its triples move it by 1.17 eV for the vertical ionisation energy."]}, "run_times": ["ωB97X-D3(BJ) relaxations of a neutral species, with its vibrations, and its single points in four functionals and with spin–orbit coupling, and its ions at that structure, its Hartree–Fock orbitals and its dipole in small fields, in PySCF (5 atoms): 971 s on 4 vCPUs (AMD EPYC).", "ωB97X-D3(BJ) single points of a neutral and its cation, with the neutral's Hartree–Fock orbitals and G0W0 levels, in PySCF (5 atoms): 61 s on 4 vCPUs (Intel Xeon)."]}